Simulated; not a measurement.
{"formula": "Au3F8", "space_group": "P2_1/c", "property": "band gap and magnetic moments under pressure", "method": {"name": "r²SCAN+rVV10, from cells of slightly less and more volume with the shape and atoms relaxed, at 0 K", "program": "dft", "known_error": "In our tests of r²SCAN on nine mostly stiff crystals without moments, the gap's dE/d ln V was on average 1.0 eV from the measured one and its dE/dP 7 meV per GPa, though a soft crystal's error per GPa can be many times that, and those tests say nothing of a magnet's slopes."}, "notes": ["Its molecules, chains or layers are only weakly bound to one another, so the modulus, and any slope per GPa, is rough.", "The slopes leave out spin–orbit coupling, which can change them.", "The remaining notes are on the crystal's structure and ground state.", "Without a U, the gap in r²SCAN+rVV10 of a compound with moments on an open d shell can be several times too narrow.", "r²SCAN+rVV10 can choose the wrong magnetic order, or give one to a crystal that really has none."], "caution": "Some of these results are doubtful; see the notes after them.", "values": {"gap_slope_with_pressure_meV_per_GPa": 2.6, "gap_slope_with_log_volume_eV": -0.08, "least_direct_gap_slope_with_log_volume_eV": 1.22, "log_moment_slope_with_log_volume": 0.06, "hydrostatic_bulk_modulus_GPa": 31.0}, "structure": {"cell": {"a": 5.117, "b": 10.645, "c": 7.63, "beta": 132.19}, "sites": [["Au", "2a", 0, 0, 0], ["Au", "4e", 0.1346, 0.1805, 0.4523], ["F", "4e", 0.0545, 0.6553, 0.7052], ["F", "4e", 0.1832, 0.5976, 0.3599], ["F", "4e", 0.3384, 0.0223, 0.6067], ["F", "4e", 0.4178, 0.2306, 0.2468]], "relaxed_in": "r²SCAN+rVV10", "starting_structure": "a measured one from the Crystallography Open Database"}, "ground_state": {"method": "r²SCAN+rVV10", "program": "dft", "energy_above_hull_meV_per_atom": 0, "band_gap_eV": 1.16, "band_gap_with_spin_orbit_eV": 1.06, "magnetic_order": "ferromagnetic", "kind_of_order_is_decided_in_this_method": false}, "notes_on_the_results": {"notes": ["With 2% less and more volume (steps of 0.02 in ln V), and the shape and atoms relaxed, in the same magnetic order, the pressure changes by +0.67 and −0.57 GPa, which is a bulk modulus of 31.0 GPa. Each 1% of volume changes a by 0.48%, b by 0.10% and c by 0.38%, and the angles too.", "The r²SCAN+rVV10 gap changes by +1 meV when squeezed and by −2 meV when stretched, so dE/d ln V is −0.08 eV and dE/dP is 2.6 meV per GPa.", "The least direct gap changes by −25 meV when squeezed and by +24 meV when stretched, so its dE/d ln V is 1.22 eV and its dE/dP is −39.5 meV per GPa.", "The integral of the spin density's size, which is 0.10 μB per atom, changes by −0.13% when squeezed and by +0.10% when stretched, so d ln m/d ln V is 0.06. The net moment doesn't change.", "A slope of under 1 eV in the volume is within the method's error, so even its sign is unsure.", "The remaining notes are on the crystal's structure and ground state.", "The magnetic order is undecided, since the lowest states are too close to rank with confidence.", "The gap depends on the order: in r²SCAN+rVV10 and on the same k-points, another state, with opposed spins and no net moment, has a gap that is 0.07 eV wider."]}, "run_times": {"this_property": ["r²SCAN+rVV10 relaxation in a fixed cell, 9 runs (22 atoms, 128 k-points, spin-polarised): from 26 s (1 step) to 78 s (7 steps) on 16 vCPUs (AMD EPYC), summing to 7.2 min.", "r²SCAN+rVV10 single point with band energies, 3 runs (22 atoms, 128 k-points, bands at 52 k-points, spin-polarised): 25 to 33 s each on 16 vCPUs (AMD EPYC), summing to 84 s.", "Together these used 2.3 vCPU-hours."]}}